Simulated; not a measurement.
{"formula": "CuNi3S8", "space_group": "R-3", "property": "band gap", "method": {"name": "HSE06, without phonons or spin–orbit coupling", "program": "dft", "known_error": "In our tests HSE06 left no gap in two magnets that are measured to have one of about 1 eV or more."}, "notes": ["The calculation keeps the crystal's symmetry, so it could miss a gap that needs orbitals or charges to order, or atoms to pair.", "The remaining notes are on the crystal's structure and ground state.", "Without a U, r²SCAN can turn an insulating sulfide or selenide with moments into a metal, as r²SCAN did GaV₄S₈ in our tests, though most such metals had no gap in HSE06 either.", "r²SCAN can give a metal moments that are too large, or that the real one lacks, and can choose the wrong order."], "caution": "The crystal's structure or ground state is in some doubt; see the notes after the results.", "values": {"band_gap_eV": 0.0}, "structure": {"cell": {"a": 8.074, "c": 9.856}, "sites": [["Cu", "3a", 0, 0, 0], ["Ni", "9e", 0.5, 0, 0], ["S", "6c", 0, 0, 0.3946], ["S", "18f", 0.027, 0.2665, 0.8664]], "relaxed_in": "r²SCAN", "starting_structure": "a calculated one from the Materials Project"}, "ground_state": {"method": "r²SCAN", "program": "dft", "energy_above_hull_meV_per_atom": 5, "band_gap_eV": 0.0, "magnetic_order": "ferrimagnetic", "kind_of_order_is_decided_in_this_method": false}, "notes_on_the_results": {"notes": ["Neither spin has a gap at the Fermi level in HSE06.", "The remaining notes are on the crystal's structure and ground state.", "The magnetic order is undecided, since most of the net moment is that of Ni spins, alone or in chains or layers, on which the other spins' couplings largely cancel, and no order was obtained that differs only in that these alternate.", "A non-collinear magnetic order, of which none was calculated, is likely to be lower.", "In its magnetic order, a distortion strains the crystal by up to 0.3%, which is averaged out in the structure that is given."]}, "run_times": {"this_property": ["HSE06 single point with band energies, 2 runs (12 atoms, 90 k-points, bands at 6 k-points, spin-polarised): 84 s to 1.8 min each on 16 vCPUs (AMD EPYC).", "PBEsol+U single point, 6 runs (12 atoms, 16 k-points, spin-polarised): 9 to 38 s each on 4 vCPUs (AMD EPYC), summing to 1.7 min.", "PBEsol+U search for the lowest filling of the orbitals (12 atoms, 16 k-points, spin-polarised, light settings): 11 s on 4 vCPUs (AMD EPYC).", "Together these used 58 vCPU-minutes."]}}